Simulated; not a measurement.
{"formula": "CaFeN3", "space_group": "Pmma", "property": "magnetic ground state among collinear orders", "method": {"name": "r²SCAN", "program": "dft", "known_error": "On metals of V to Ni other than oxides and halides in our tests, it told rightly whether a magnet has a net moment or is an antiferromagnet in 82 of 96, made strong magnets' net moments 14% too large on average, and gave moments to 13 of 22 that have no magnetic order. Its competing phases and elements may have used any of our builds. Put on one zero, their energies agreed within 0.13 meV per atom in nine of ten, but about one magnetic run in fifty ended in another state."}, "notes": ["The moments are spins alone, and a site's is that within a sphere whose radius is about 0.4 of its atom's shortest bond.", "A label such as N2 counts that element's sites, in the structure's order.", "Plain r²SCAN's moments in the antiferromagnetic metals that we tested were about right where the measured ones are large, but 1 to 2 μB too high where those are about 2 μB or less. Plain r²SCAN also gives moments, small or large, to many metals that have no magnetic order."], "caution": "Some of these results are doubtful; see the notes after them.", "values": {"magnetic_order": "antiferromagnetic", "kind_of_order_is_decided_in_this_method": true, "net_moment_μB_per_formula_unit": 0.0, "site_moments_μB": {"Fe": [2.35, -2.35], "N2": [0.09, -0.09], "N3": [0.06, -0.06]}, "list_of_orders": [{"order": "the ground state's order (spins opposed in half of the Fe–Fe pairs at 3.35 Å, all at 3.63 Å and none at 5.72 Å)", "energy_meV_per_magnetic_atom": -351}, {"order": "spins opposed in none of the Fe–Fe pairs at 3.35 Å, all at 3.63 Å and none at 5.72 Å", "energy_meV_per_magnetic_atom": -337}, {"order": "spins opposed in none of the Fe–Fe pairs at 3.35 Å, all at 3.63 Å and all at 5.72 Å", "energy_meV_per_magnetic_atom": -299}, {"order": "spins opposed in all of the Fe–Fe pairs at 3.35 Å, all at 3.63 Å and none at 5.72 Å", "energy_meV_per_magnetic_atom": -265}, {"order": "parallel spins", "energy_meV_per_magnetic_atom": 0}]}, "structure": {"cell": {"a": 5.735, "b": 6.698, "c": 7.168}, "sites": [["Ca", "2e", 0.25, 0, 0.1656], ["Ca", "2f", 0.25, 0.5, 0.1878], ["Fe", "4k", 0.25, 0.2831, 0.845], ["N", "4g", 0, 0.2547, 0], ["N", "4k", 0.25, 0.2388, 0.4351], ["N", "4k", 0.25, 0.2581, 0.5958]], "relaxed_in": "r²SCAN", "starting_structure": "a calculated one from the Alexandria database"}, "ground_state": {"method": "r²SCAN", "program": "dft", "energy_above_hull_meV_per_atom": 88}, "notes_on_the_results": {"notes": ["By their coarse meshes of k-points, the list's energies can be several meV off.", "The crystal's relaxation began in space group Pmma with 10 atoms in the primitive cell, and didn't keep that symmetry.", "Spins are parallel out to 2.91 Å, and opposed in all of the Fe–Fe pairs at 3.63 Å and in all at 3.79 Å. The pairs that N bridges at over 140° are Fe–N–Fe at 3.63 Å (168°), all opposed.", "This is the lowest state found from 27 collinear starts. The list's distances and energies, per Fe, are from rougher runs with fewer k-points, on one structure from earlier in the search, far from the final one. With the two compared states relaxed and with the full k-points, this state lies 410 meV per Fe below parallel spins. The list leaves out further states, from −7.7 up.", "Without a U, r²SCAN may turn an insulating nitride with moments into a metal: in our tests HSE06 opened a gap of over 0.3 eV in 12 of 40 such metals."]}}